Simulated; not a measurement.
{"formula": "AuSe", "space_group": "C2/m", "property": "relaxed structure and ground state", "method": {"name": "MS2", "program": "VASP 6.6.1", "in_general": "The crystal is relaxed with density functional theory in VASP, a plane-wave PAW code, using MS2, a meta-GGA functional, with spin. DFT starts from a learned potential's guess (PET-MAD or PET-OMat) where that lies near the starting structure, and from the starting structure too where the guess goes far. A few collinear magnetic orders are tried wherever a moment survives, and the relaxation keeps the starting symmetry unless such an order lowers it. All this is at 0 K, for perfectly ordered crystals, without zero-point energy, spin–orbit coupling, a Hubbard U or long-range dispersion forces. VASP gives the energies, forces and stresses, and our own optimiser moves the atoms and the cell, with the stress corrected for the finite cutoff. In our tests, runs on one structure settled in states up to 0.17 eV per atom apart, and volumes were up to 8% too small.", "caveats": ["Another known form has the same space group, so a measurement may be of that."]}, "values": {"volume_Å3_per_atom": 23.98, "density_g_per_cm3": 9.55, "formation_energy_eV_per_atom": -0.003, "band_gap_eV": 0.0, "magnetic_order": "none"}, "structure": {"cell": {"a": 8.697, "b": 3.676, "c": 6.229, "beta": 105.56}, "sites": [["Au", "2a", 0, 0, 0], ["Au", "2d", 0, 0.5, 0.5], ["Se", "4i", 0.1541, 0, 0.7295]], "relaxed_in": "MS2", "starting_structure": "a measured one from the Crystallography Open Database", "before_relaxation": {"space_group": "C2/m", "cell": {"a": 8.355, "b": 3.663, "c": 6.262, "beta": 106.03}, "sites": [["Au", "2a", 0, 0, 0], ["Au", "2d", 0, 0.5, 0.5], ["Se", "4i", 0.162, 0, 0.732]]}}, "measured": ["Measured at an unlisted temperature: a = 8.355 Å, b = 3.663 Å, c = 6.262 Å and β = 106.03° (Rabenau and Schulz, Journal of the Less Common Metals, 1976; COD 1510294). The relaxed volume is 4.2% larger. In the measured cell, the relaxed fractional coordinates put every atom within 0.07 Å of its measured place."], "notes_on_the_results": {"notes": ["Relaxed AuSe: space group C2/m, 4 atoms in the primitive cell, 23.98 Å³ per atom, 9.55 g/cm³", "Neighbours: Au1 has 2 Se at 2.42 Å (180° apart) [4 more Se at 3.54 Å]. Au2 has 4 Se at 2.49 Å [AuSe₄ square, angles 85 to 95°]. Se has 3 Au (1 at 2.42 and 2 at 2.49 Å). The shortest Au–Au distance is 3.62 Å.", "The strongest bonds, judged by their lengths, form layers, and the shortest contact between those is Au–Se at 3.54 Å.", "Formation energy: −0.003 eV per atom, from fcc Au (space group Fm-3m) and trigonal Se (space group P3_121).", "Magnetism: no moments survive from a start with parallel spins.", "Band gap (MS2): none, or under 0.05 eV, as the valence and conduction bands touch or nearly do. They are at most 0.02 eV apart, and the search goes no further. The density of states at the Fermi level, averaged over about 0.1 eV, is under 0.02 per eV per atom."]}, "run_times": {"this_calculation": ["VASP, MS2 single point, 2 runs (4 atoms): 54 s (240 k-points) and 62 s (50 k-points, spin-polarised, light settings) on 4 vCPUs.", "The learned potential PET-OMat, finite-difference Hessian to precondition DFT's relaxation, 2 runs (4 atoms): 9 s each on 4 vCPUs (AMD EPYC).", "VASP, MS2 relaxation (4 atoms, 98 k-points, 7 steps): 4.3 min on 4 vCPUs (AMD EPYC).", "VASP, MS2 relaxation (4 atoms, 240 k-points, 3 steps): 1.7 min on 16 vCPUs (Intel Xeon).", "VASP, MS2 single point with band energies (4 atoms, 240 k-points, bands at 1,597 k-points): 13 min on 16 vCPUs (AMD EPYC).", "Together these used 4.3 vCPU-hours."]}}